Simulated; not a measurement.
{"formula": "KCeSiSe4", "space_group": "P2_1", "property": "effective masses", "method": {"name": "r²SCAN+rVV10 without spin–orbit coupling or phonons, as the bare bands' conductivity masses, averaged over each edge's carriers at 300 K", "program": "The DFT code and BoltzTraP2 26.3.1"}, "notes": ["A carrier's mass is the harmonic mean over directions.", "The distance to the next band is the least at one k-point, among the states within 0.1 eV of the edge.", "A density-of-states mass is that of one band with both spins which would hold as many carriers.", "The moments are held in their order, which a real crystal may have lost at 300 K. Another order, even of nearly the same energy, can halve or double a heavy mass.", "Values are capped at 50 mₑ. A heavier mass is only rough, and the interpolation's noise can make it far too light.", "Coordinates of k are in the reciprocal axes of the conventional cell.", "The remaining notes are on the crystal's structure and ground state.", "r²SCAN leaves the 4f electron of trivalent Ce at the Fermi level, which can make an insulator a metal. A partly filled 4f shell has several states in r²SCAN, and a calculation can end in one that is up to 0.1 eV per atom above the lowest.", "r²SCAN+rVV10 can choose the wrong magnetic order, or give one to a crystal that really has none."], "caution": "Some of these results are doubtful; see the notes after them.", "structure": {"cell": {"a": 6.785, "b": 6.959, "c": 8.877, "beta": 107.9}, "sites": [["K", "2a", 0.2357, 0, 0.435], ["Ce", "2a", 0.2668, 0.9863, 0.9449], ["Si", "2a", 0.2868, 0.5202, 0.1862], ["Se", "2a", 0.092, 0.5207, 0.35], ["Se", "2a", 0.092, 0.561, 0.9288], ["Se", "2a", 0.4745, 0.2602, 0.7635], ["Se", "2a", 0.4857, 0.2512, 0.2222]], "relaxed_in": "r²SCAN+rVV10", "starting_structure": "a calculated one from the Open Quantum Materials Database"}, "values": {"electron_mass_mₑ": "over 50", "electron_masses_by_direction_mₑ": {"along b": 28, "at 3° from a": "over 50", "at 3° from the normal to the ab plane": "over 50"}, "electron_density_of_states_mass_mₑ": 15, "effective_density_of_conduction_states_at_300_K_per_cm3": 1.4e+21, "conduction_bottom_at": "Γ", "distance_to_the_next_conduction_band_of_its_spin_eV": 0.0, "distance_to_the_conduction_bottom_of_the_other_spin_eV": 0.66, "hole_mass_mₑ": "over 50", "hole_masses_by_direction_mₑ": {"along b": 24, "at 3° from a": "over 50", "at 3° from the normal to the ab plane": "over 50"}, "hole_density_of_states_mass_mₑ": 14, "effective_density_of_valence_states_at_300_K_per_cm3": 1.3e+21, "valence_top_at": "zone-boundary point k = (0.5, 0, −0.5)", "distance_to_the_next_valence_band_of_its_spin_eV": 0.0, "distance_to_the_valence_top_of_the_other_spin_eV": 1.01}, "ground_state": {"method": "r²SCAN+rVV10", "program": "dft", "energy_above_hull_meV_per_atom": 0, "magnetic_order": "ferromagnetic", "kind_of_order_is_decided_in_this_method": false}, "notes_on_the_results": {"notes": ["Electrons, whose edge lies at Γ: 27.8 mₑ along b, 87 at 3° from a and 300 at 3° from the normal to the ab plane, with a harmonic mean of 59. Their density-of-states mass, that of one band with both spins which would hold as many carriers as all their valleys do, is 14.8 mₑ. At the edge's own wavevector, the next band of its spin lies 0.02 eV higher. Among the states within 0.1 eV of the edge, that vertical distance falls to zero. The other spin's edge lies about 0.66 eV higher.", "The valence band comes within 0.02 eV of its top at Γ too.", "Holes, whose edge lies at the zone-boundary point k = (0.5, 0, −0.5): 24.2 mₑ along b, 510 at 3° from a and 2300 at 3° from the normal to the ab plane, with a harmonic mean of 69. Their band comes within 0.02 eV of that edge at Γ, where the gap counts as direct. Their density-of-states mass, that of one band with both spins which would hold as many carriers as all their valleys do, is 13.9 mₑ. At the edge's own wavevector, the next band of its spin lies 0.06 eV lower. Among the states within 0.1 eV of the edge, that vertical distance falls to zero. The other spin's edge lies about 1.01 eV lower.", "HSE06 puts the conduction bottom at zone-boundary point k = (0.5, 0, 0), so the electrons' masses may differ from these.", "HSE06 puts the valence top at Γ, so the holes' masses may differ from these.", "The gap of these bands, 0.96 eV, is well under HSE06's, 2.94, so their edges may be other states than the real ones, or have other shapes.", "The conduction band may be cerium's 4f, which r²SCAN misplaces.", "A check of the slopes at some points suggests that the interpolation makes the electrons about 8% too heavy.", "The remaining notes are on the crystal's structure and ground state.", "The magnetic order is undecided, since the lowest states are too close to rank with confidence.", "Beside the open 4f shell of trivalent Ce, the gap in r²SCAN+rVV10 usually opens at the 4f levels, and one of this size was typically a third of HSE06's in our tests."], "on_the_method": {"known_error": "We have no test on magnets or on bands as narrow as its electrons' and holes', whose masses depend strongly on the functional, and whose real carriers often hop as small polarons."}}, "run_times": {"this_property": ["r²SCAN+rVV10 single point with band energies, 5 runs (14 atoms, 96 k-points, spin-polarised): from 6.7 min (bands at 41 k-points) to 10 min (bands at 320 k-points) on 16 vCPUs (Intel Xeon), summing to 44 min.", "BoltzTraP2, band interpolation and Boltzmann transport (14 atoms, 8 bands, 53 irreducible k-points): 4 s on 4 vCPUs (AMD EPYC).", "Together these used 12 vCPU-hours."]}}